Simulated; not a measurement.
{"formula": "Rb3VSe4", "space_group": "I-43m", "property": "spin–orbit splittings at the band edges", "method": {"name": "r²SCAN with spin–orbit coupling", "program": "dft", "known_error": "In our tests on 11 semiconductors with no atom heavier than tellurium, r²SCAN's split-off energies were typically 5% under the measured ones (in Carrier and Wei, arXiv:cond-mat/0403409), while its gaps are usually too narrow, and its spin splittings have had only one test against measurement (Sakano et al., arXiv:1205.3005)."}, "notes": ["The bands, and so the gap, were made self-consistent with spin–orbit coupling, with no atom moved.", "The remaining notes are on the crystal's structure and ground state.", "The gap in r²SCAN+rVV10 is typically 20 to 30% too narrow, by our tests."], "caution": "The crystal's structure or ground state is in some doubt; see the notes after the results.", "values": {"r²SCAN_gap_without_the_coupling_eV": 1.47, "r²SCAN_gap_with_the_coupling_eV": 1.4, "valence_top_at": "H", "conduction_bottom_at": "H", "valence_split_off_energy_eV": 0.19, "valence_spin_splitting_meV": 0, "conduction_spin_splitting_meV": 0}, "structure": {"cell": {"a": 8.141}, "sites": [["Rb", "6b", 0, 0.5, 0.5], ["V", "2a", 0, 0, 0], ["Se", "8c", 0.1624, 0.1624, 0.1624]], "relaxed_in": "r²SCAN+rVV10", "starting_structure": "a calculated one, made by putting other elements into a structure from the Materials Project or the Crystallography Open Database and relaxing it with the learned potential PET-OMat"}, "ground_state": {"method": "r²SCAN+rVV10", "program": "dft", "energy_above_hull_meV_per_atom": 66, "magnetic_order": "none"}, "notes_on_the_results": {"notes": ["Without the coupling, the valence edge at H is a threefold level. With it, the edge there is fourfold, counting spins, and a twofold level lies 186 meV lower, which is the split-off energy.", "Without the coupling, the conduction edge isn't a threefold level that lies clear of the other bands, so it gets no split-off energy.", "Spins at the valence edge: the band's two branches lie within 1 meV of each other. At H the level is fourfold, or nearly, so no one linear coefficient describes it.", "Spins at the conduction edge: the band's two branches lie within 1 meV of each other. At H the level is fourfold, or nearly, so no one linear coefficient describes it.", "The remaining notes are on the crystal's structure and ground state.", "The crystal lies 66 meV per atom above another structure of this formula, one from Alexandria in space group Pnma."]}, "run_times": {"this_property": ["r²SCAN single point, 2 runs (8 atoms): 14 s (6×6×6 k-mesh) and 17 s (32 k-points) on 4 vCPUs (Intel Xeon).", "r²SCAN single point with band energies, 2 runs (8 atoms, 32 k-points): 9 s (bands at 2 k-points) and 15 s (bands at 19 k-points) on 4 vCPUs (Intel Xeon).", "r²SCAN+SOC single point with band energies (8 atoms, 32 k-points, with a search for the band edges over many further k-points): 22 s on 16 vCPUs (Intel Xeon).", "Together these used 9.5 vCPU-minutes."]}}